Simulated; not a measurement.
{"formula": "HfMnZn11", "space_group": "C2/m", "property": "orbital make-up of the electronic states", "method": {"name": "r²SCAN, with Löwdin's projections of the states", "program": "our DFT code", "known_error": "In our tests on 61 crystals, our DFT code and VASP agreed within 0.05 eV on a centre and 1 point on a share nine times in ten, but another choice of orbitals often changes a share by 10 to 60% of itself, and typically moves a centre by 0.1 eV, or by 0.3 for an early metal's d and 0.7 for a metal's p."}, "notes": ["Our DFT code projects the states on free atoms' orbitals, made orthogonal by Löwdin's method, and our own script averages over energy, so counts and shares are approximate.", "A shell's centre is the mean energy of the middle 80% of its filled states, over all its element's atoms, and its marks are the means around their 10% and 90% points. Its count includes its share of the bonds, so a formally empty shell has one too.", "In our tests against measurement (in arXiv:1505.05245 and arXiv:2007.11150), r²SCAN put the d states of Zn and Cd 1.6 to 3.2 eV too high.", "Energies are from the Fermi level, and states are counted down to −12 eV, or −17 for Hf 5d and Zn 3d. A shell may have gaps between its marks, so its centre is a mean and needn't be a level. Weight in a distant band can pull a mark far out, and the centre too.", "Densities of states are of both spins, and are converged to about 5%, except beside narrow peaks and in dips. Those at the Fermi level are averaged over about 0.1 eV, so beside a steep edge they take in its tail.", "These states are calculated without spin–orbit coupling, which would split Hf 5d.", "The remaining notes are on the crystal's structure and ground state.", "r²SCAN can give a metal moments that are too large, or that the real one lacks, and can choose the wrong order."], "caution": "Some of these results are doubtful; see the notes after them.", "structure": {"cell": {"a": 5.139, "b": 12.164, "c": 6.56, "beta": 112.29}, "sites": [["Hf", "2a", 0, 0, 0], ["Mn", "2c", 0, 0, 0.5], ["Zn", "2d", 0, 0.5, 0.5], ["Zn", "4e", 0.25, 0.25, 0], ["Zn", "8j", 0.1064, 0.3936, 0.212], ["Zn", "8j", 0.1676, 0.174, 0.3501]], "relaxed_in": "r²SCAN", "starting_structure": "a calculated one from the Alexandria database"}, "values": {"filled_shells": {"Hf 5d": {"electrons_per_atom": 3.9, "centre_eV": -2.14, "lower_mark_eV": -6.5, "upper_mark_eV": -0.5}, "Mn 3d": {"electrons_per_atom": 5.9, "centre_eV": -3.0, "lower_mark_eV": -4.9, "upper_mark_eV": -1.0}, "Zn 3d": {"electrons_per_atom": 10.0, "centre_eV": -7.91, "lower_mark_eV": -8.7, "upper_mark_eV": -7.3}}, "states_at_the_fermi_level_per_eV_per_atom": 0.24, "mean_states_per_eV_per_atom_in_ranges_from_the_fermi_level": {"−1.5 to 0 eV": 0.34, "−0.3 to 0 eV": 0.19, "0 to 0.3 eV": 0.3, "0 to 1.5 eV": 0.36}, "shares_at_the_fermi_level_percent": {"Hf 5d": 26, "Mn 3d": 17, "Zn 3d": 2, "the rest": 54}, "states_at_the_fermi_level_per_eV_per_atom_of_its_element": {"Hf 5d": 0.83, "Mn 3d": 0.55, "Zn 3d": 0.007}}, "ground_state": {"method": "r²SCAN", "program": "our DFT code", "energy_above_hull_meV_per_atom": 31, "magnetic_order": "antiferromagnetic"}, "notes_on_the_results": {"notes": ["Within 1.5 eV of the Fermi level the density of states, per eV and atom and averaged over about 0.1 eV, is highest (0.54) at +0.80 eV. Within 1.5 eV of the Fermi level it is lowest (0.19) at −0.15 eV.", "The rest of the states lies in shells that aren't named, such as most elements' outer s, or in no orbital, as between the atoms. At the Fermi level it is so large that the named shells are a poor description. Most metals' empty p shells aren't projected on, so their neighbours' counts and shares take in part of that weight."]}, "run_times": {"this_property": ["Our DFT code, r²SCAN single point with density of states (26 atoms, 112 k-points, 832-point k-mesh for the density of states, spin-polarised): 6.8 min on 16 vCPUs (AMD EPYC)."]}}